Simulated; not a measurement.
{"formula": "Hf2RuGa3", "space_group": "P6_3/mmc", "property": "relaxed structure and formation energy", "method": {"name": "r²SCAN", "program": "dft", "known_error": "On alloys and other crystals with few anions or none in our tests, it missed measured formation enthalpies by 0.05 eV per atom and volumes by 1.5% on average. Its competing phases and elements may have used any of our builds. Put on one zero, their energies agreed within 0.13 meV per atom in nine of ten, but about one magnetic run in fifty ended in another state."}, "notes": ["A learned potential took the relaxation's first steps, and DFT finished it. No distortion of lower symmetry was looked for, except any that an order of spins or orbitals brings, so the crystal may be unstable against one.", "The values with spin–orbit coupling rest on a further run, with no atom moved and the spins started along c. All the others leave it out.", "The hull is built from a list of measured and predicted phases of these elements, in the same method. Most of those were relaxed by a learned potential and then loosely by DFT, which in a few left the potential's cell as it was.", "In our tests the cohesive energies of 22 transition metals missed by 0.4 eV per atom on average, and a compound carries its elements' errors in proportion.", "The states at the Fermi level are averaged over about 0.1 eV.", "The formation energy is relative to hcp Hf, hcp Ru and α-Ga.", "Our list of phases has no other structure of this formula, so none was compared."], "caution": "Some of these results are doubtful; see the notes after them.", "structure": {"cell": {"a": 5.194, "c": 8.38}, "sites": [["Hf", "4f", "1/3", "2/3", 0.0566], ["Ru", "2a", 0, 0, 0], ["Ga", "6h", 0.8312, 0.6624, 0.25]], "relaxed_in": "r²SCAN", "before_relaxation": {"source": "a guess, made by putting other elements into another crystal's structure, and relaxing or resizing it with learned potentials", "space_group": "P6_3/mmc", "cell": {"a": 5.163, "c": 8.438}, "sites": [["Hf", "4f", "1/3", "2/3", 0.0557], ["Ru", "2a", 0, 0, 0], ["Ga", "6h", 0.8317, 0.6634, 0.25]]}}, "values": {"formation_energy_eV_per_atom": -0.579, "energy_above_hull_meV_per_atom": 25, "cohesive_energy_eV_per_atom": 5.17, "band_gap_eV": 0.0, "states_at_fermi_level_per_eV_per_atom": 0.59, "unenhanced_sommerfeld_coefficient_mJ_per_K2_per_mol_of_atoms": 1.39, "density_g_per_cm3": 11.32, "volume_Å3_per_atom": 16.31, "magnetic_order": "ferromagnetic", "kind_of_order_is_decided_in_this_method": false, "net_moment_μB_per_formula_unit": 0.6, "formation_energy_with_spin_orbit_eV_per_atom": -0.582, "band_gap_with_spin_orbit_eV": 0.0, "states_at_fermi_level_with_spin_orbit_per_eV_per_atom": 0.61, "dimensions_of_bonding": 3, "is_polar": false, "nearest_neighbours_Å": {"Ga–Ga": 2.56, "Ru–Ga": 2.59, "Hf–Ga": 2.97}, "neighbours": {"Hf": "9 Ga (3 at 2.97 and 6 at 3.06 Å), 3 Ru at 3.04 Å and 4 Hf (3 at 3.15 and 1 at 3.24 Å)", "Ru": "6 Ga at 2.59 Å and 6 Hf at 3.04 Å [icosahedron]", "Ga": "4 Ga (2 at 2.56 and 2 at 2.63 Å), 2 Ru at 2.59 Å and 6 Hf (2 at 2.97 and 4 at 3.06 Å) [icosahedron]"}, "lowest_mixture_of_other_formulas": [{"formula": "Hf2Ga3", "space_group": "Fdd2", "share_of_atoms": 0.476, "formation_energy_eV_per_atom": -0.561, "structure_is_from": "the Materials Project"}, {"formula": "HfRuGa", "space_group": "P-62m", "share_of_atoms": 0.429, "formation_energy_eV_per_atom": -0.698, "structure_is_by_analogy": true}, {"formula": "RuGa3", "space_group": "P4_2/mnm", "share_of_atoms": 0.095, "formation_energy_eV_per_atom": -0.398, "structure_is_from": "the Materials Project"}], "energy_above_that_mixture_meV_per_atom": 25}, "notes_on_the_results": {"notes": ["The relaxed crystal is itself among the listed phases, one built by analogy with a form of Pu₂RuGa₃.", "The magnetic order is undecided, since the lowest states are too close to rank with confidence. DFT often gives a metal weak moments that the real one lacks, so this one's may not be real."]}, "run_times": {"relaxation_and_ground_state": ["The learned potential PET-MAD, first guess at the structure, which DFT may not use (12 atoms): 11 s on 4 vCPUs (AMD EPYC).", "r²SCAN single point, 8 runs (12 atoms): from 10 s (245 k-points, light settings) to 72 s (245 k-points, spin-polarised, light settings) on 4 vCPUs (AMD EPYC), summing to 5.0 min.", "r²SCAN single point, 3 runs (spin-polarised): from 18 s (12 atoms, 600 k-points) to 70 s (24 atoms, 120 k-points, light settings) on 16 vCPUs (AMD EPYC), summing to 2.4 min.", "r²SCAN relaxation, 2 runs (12 atoms, 245 k-points, 5 steps): 9 s and 15 s (spin-polarised) on 16 vCPUs (AMD EPYC).", "r²SCAN single point with band energies (12 atoms, 600 k-points, bands at 125 k-points, spin-polarised): 26 s on 16 vCPUs (AMD EPYC).", "r²SCAN single point with density of states (12 atoms, 144 k-points, 1,152-point k-mesh for the density of states, spin-polarised): 18 s on 16 vCPUs (AMD EPYC).", "r²SCAN+SOC single point with density of states (12 atoms, 144 k-points, 1,152-point k-mesh for the density of states): 45 s on 16 vCPUs (AMD EPYC).", "Together these used 89 vCPU-minutes."]}}